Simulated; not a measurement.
{"formula": "ReC2O2I2", "space_group": "R-3", "property": "magnetic ordering temperature, exchange couplings and magnons", "method": {"name": "r²SCAN+rVV10 fit to collinear orders' energies, with a classical Monte Carlo", "program": "The DFT code and UppASD 6.0.2", "known_error": "On insulators in our tests, it came within a quarter of the measured ordering temperature for 8 of 17, and was mostly too high."}, "notes": ["These values belong to the calculated collinear order, which may well not be the real one, and another order would have others.", "The couplings are from the energies of collinear orders, with the relaxed crystal held. 6 runs were made, in cells of up to 42 atoms. The k-meshes have 12 to 16 points.", "The model leaves out anisotropy, which can hold a collinear order against a small gain.", "The Curie–Weiss temperature is much rougher than an ordering temperature, and can have the wrong sign where couplings compete.", "A coupling's neighbours are the number of such pairs that an atom of its first site has, on average.", "With the same couplings, quantum spins S would have mean-field and Curie–Weiss temperatures (S + 1)/S times as large as these classical ones.", "An element's sites are numbered as they come in the structure.", "The values leave out spin–orbit coupling.", "The remaining notes are on the crystal's structure and ground state.", "Without a U, the gap in r²SCAN+rVV10 of a compound with moments on an open d shell can be several times too narrow.", "With spin–orbit coupling a gap in r²SCAN+rVV10 is usually too narrow, so it needn't be nearer the real one than the gap without.", "The magnetic orders were compared without spin–orbit coupling, which is strong on Re, and can change which is lowest.", "r²SCAN+rVV10 can choose the wrong magnetic order, or give one to a crystal that really has none."], "caution": "Some of these results are doubtful; see the notes after them.", "structure": {"cell": {"a": 6.9, "c": 36.274}, "sites": [["Re", "3a", 0, 0, 0], ["Re", "6c", 0, 0, 0.0946], ["C", "18f", 0.0132, 0.2379, 0.8769], ["O", "18f", 0.0248, 0.3882, 0.8612], ["I", "18f", 0.0035, 0.3195, 0.0448]], "relaxed_in": "r²SCAN+rVV10", "starting_structure": "a measured one from the Crystallography Open Database"}, "values": {"neel_temperature_K": null, "mean_field_temperature_K": null, "curie_weiss_temperature_K": -55, "model_keeps_the_order": false, "magnon_bandwidth_meV": null, "mean_spins_with_what_they_induce_μB": {"Re1": 3.0}, "chief_couplings": [{"pair": "Re1–Re1", "distance_Å": 6.9, "neighbours": 6, "spins": "67% opposed", "J_meV": -2.35}, {"pair": "Re1–Re1", "distance_Å": 12.73, "neighbours": 6, "spins": "67% opposed", "J_meV": -0.01}]}, "ground_state": {"method": "r²SCAN+rVV10", "program": "dft", "energy_above_hull_meV_per_atom": 185, "magnetic_order": "antiferromagnetic"}, "notes_on_the_results": {"notes": ["They are fitted to E = −Σ J e·e over pairs of unit vectors, so a positive J favours parallel spins. There are 2 couplings, out to 12.7 Å, which take in those of longer bonds. The fit misses the energies by 0.00 meV per spin, where those energies span 9.4 meV per spin.", "All of one atom's couplings add up to: Re1 +4.72 meV. In such a sum each counts as positive where it favours this order. In the model, parallel spins lie 9.4 meV per spin above this order, with the structure held.", "Cooled in UppASD, the model ends in a spiral or canted state, 1.2 meV per spin below this order. That gain is 33.1% of the cooled state's energy. In that state the Re1–Re1 pairs at 6.90 Å that are parallel in this order have a mean cosine of −0.50, and the Re1–Re1 pairs at 6.90 Å that are opposed in this order have a mean cosine of −0.50.", "In a classical Monte Carlo (UppASD) the cooled state orders at 8.4 K, against 27 K in mean field. Since that state isn't the collinear order that was calculated, neither of its temperatures is given as a value. In one direction its order has next to no stiffness, since its layers or chains are hardly coupled or since couplings cancel, and a lone layer or chain of such spins never quite orders. So the Monte Carlo's figure is only an estimate: the temperature at which the order spreads across the finite sample that was simulated, or across one of its layers. Whether and where the real crystal orders would depend on its anisotropy and on quantum fluctuations, which are left out.", "The remaining notes are on the crystal's structure and ground state.", "A non-collinear magnetic order, of which none was calculated, is likely to be lower.", "The ground state's band edges weren't searched for again with spin–orbit coupling, so its gap with that may be too wide."]}, "run_times": {"this_property": ["r²SCAN+rVV10 single point, 6 runs (42 atoms, spin-polarised): from 7 s (16 k-points) to 28 s (12 k-points) on 16 vCPUs, summing to 1.9 min.", "UppASD, classical Heisenberg Monte Carlo temperature scan with the model's ground state (2 spins and 12 couplings per cell, supercells of some thousands of spins): 61 s on 16 vCPUs (AMD EPYC).", "Together these used 47 vCPU-minutes."]}}